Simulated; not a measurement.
{"formula": "Rb(H2SeO3)(HSeO3)", "space_group": "P2_12_12_1", "property": "an insulator's band gap by Slater's half-occupation idea, a semilocal stand-in for GW", "method": {"name": "the DFT-1/2 method, starting from the crystal as relaxed in r²SCAN", "program": "VASP 6.6.1; Quantum ESPRESSO 7.5 for the free atoms' tabulated potentials", "run_in": "PBEsol-1/2", "in_general": "Ferreira, Marques and Teles's method (2008) adds to PBEsol the change in an atom's potential on losing half an electron, cut off to give the widest gap. It is self-consistent, without spin–orbit coupling. Against Tran and Blaha's measured gaps (2017), ours average 0.3 eV too wide for 32 semiconductors (at worst 1.0), and too narrow for five wide-gap oxides (0.5), seven wide-gap halides (1.0), and copper(I) oxide and halides (0.9). Quantum ESPRESSO's atomic code gives that change in the potential, and VASP the levels. Our own scripts trim the change, add it to the PAW data, choose the shells and radii, and find the band edges.", "caveats": ["Its base functional and its rule for d shells were kept here partly because the alternatives overshot measured gaps further, and this crystal may have been among those compared."]}, "values": {"band_gap_in_PBEsol-1/2_in_eV": 5.4, "excess_of_the_least_direct_gap_over_the_band_gap_in_PBEsol-1/2_in_eV": 0.01}, "structure": {"cell": {"a": 5.941, "b": 6.268, "c": 17.84}, "sites": [["Rb", "4a", 0.016, 0.0224, 0.3341], ["H", "4a", 0.0269, 0.2485, 0.7174], ["H", "4a", 0.1502, 0.0416, 0.1375], ["H", "4a", 0.2275, 0.7041, 0.5158], ["Se", "4a", 0.0215, 0.9171, 0.9945], ["Se", "4a", 0.0378, 0.4476, 0.8557], ["O", "4a", 0.0276, 0.4461, 0.4129], ["O", "4a", 0.055, 0.72, 0.8311], ["O", "4a", 0.1742, 0.3234, 0.7879], ["O", "4a", 0.2053, 0.5654, 0.5444], ["O", "4a", 0.2389, 0.9025, 0.6773], ["O", "4a", 0.2437, 0.0721, 0.9769]], "relaxed_in": "r²SCAN", "starting_structure": "a measured one from the Crystallography Open Database"}, "notes_on_the_results": {"notes": ["Band gap in PBEsol-1/2, by VASP, on the structure that r²SCAN gave: 5.40 eV, indirect, from a point near k = (0, 0.27, 0) to Γ. At their nearest, the two edges' k-points lie 0.27 Å⁻¹ apart. The least direct gap is 5.41 eV, at Γ. Here k is in the reciprocal axes of the conventional cell.", "In plain PBEsol, the valence top's projection on the atoms' orbitals is 79% O p and 11% Se p. Half an electron was taken from O 2p.", "The radius was scanned on a coarser k-mesh, where plain PBEsol gives a gap of 4.21 eV. With O 2p's potential cut off at 1.24, 1.45 and 1.70 Å, the gap is 5.33, 5.40 and 5.20 eV, so 1.40 Å was taken, at the peak of a curve through those.", "With the correction, the projection is 69% O p, 16% Se p and 11% Se s at the valence top, and 44% Se p, 34% O p and 12% Se d at the conduction bottom.", "Band gap in r²SCAN itself, by our DFT code in the ground state: 4.62 eV, indirect, from the zone-boundary point k = (0, 0.5, 0) to Γ."]}, "run_times": {"this_calculation": ["VASP, PBEsol-1/2 ground state and band-edge search, with the coarser runs that choose the correction (48 atoms, 18 k-points): 29 min on 16 vCPUs (Intel Xeon)."]}}